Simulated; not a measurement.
{"formula": "Ga2Te5", "space_group": "Cmc2_1", "property": "large polarons", "method": {"name": "r²SCAN+rVV10, by Fröhlich's model and Feynman's solution of it, from the band masses, the Born charges and the vibrations at Γ, with the response to a field in r²SCAN", "program": "dft", "known_error": "In our tests on six simple semiconductors and halides, the electrons' coupling lay within 20% of the value that follows from measurements in five (listed by Devreese, arXiv:cond-mat/0004497) and was half of it in CuCl (whose measured phonon we took from memory), and holes, edges of d or f bands and compounds of Pb, Bi or Po weren't tested."}, "notes": ["Spin–orbit coupling is left out. Where an edge is made of the levels of Te, other than s levels, it can change that carrier's mass severalfold, and the other values change with the mass.", "Masses are in electron masses, at the polar phonons' energy from each band edge, and α is the Fröhlich coupling. The model leaves out short-range forces, which can trap a carrier whatever its α.", "Here k is in the reciprocal vectors of the cell that is given.", "The remaining notes are on the crystal's structure and ground state.", "Without spin–orbit coupling, a narrow gap in r²SCAN+rVV10 of a compound of Sb, Te, Hg or Tl can be too wide as well as too narrow."], "caution": "Some of these results are doubtful; see the notes after them.", "structure": {"cell": {"a": 4.163, "b": 16.073, "c": 13.551}, "sites": [["Ga", "4a", 0, 0.0042, 0], ["Ga", "4a", 0, 0.3868, 0.343], ["Te", "4a", 0, 0.014, 0.802], ["Te", "4a", 0, 0.1442, 0.5707], ["Te", "4a", 0, 0.239, 0.2692], ["Te", "4a", 0, 0.3083, 0.9193], ["Te", "4a", 0, 0.3969, 0.5416]], "relaxed_in": "r²SCAN+rVV10", "starting_structure": "a guess, made by putting other elements into another crystal's structure, and relaxing or resizing it with learned potentials"}, "values": {"electron_frohlich_coupling": 0.784, "electron_polaron_binding_meV": 11, "electron_polaron_mass_m_e": 0.4, "hole_frohlich_coupling": 1.27, "hole_polaron_binding_meV": 17, "hole_polaron_mass_m_e": 0.69, "mean_longitudinal_polar_phonon_meV": 13}, "ground_state": {"method": "r²SCAN+rVV10", "program": "dft", "energy_above_hull_meV_per_atom": 8, "magnetic_order": "none"}, "notes_on_the_results": {"notes": ["ε∞ is 12.99 and ε₀ is 37.6, and 1/ε∞ − 1/ε₀, as a mean over directions, is 0.0409. The longitudinal polar modes that screen most lie between 8 and 22 meV.", "Electrons, at the zone-boundary point k = (0, 1, 0): the conductivity mass is 0.33, and α uses ⟨√m⟩² = 0.40, over 2 bands. Summed over the polar modes, α is 0.78, and with a mean phonon of 13 meV the length √(ħ/2mω) is 26.6 Å. The polaron is bound by 10.5 meV, and its mass is 0.40. With the band's anisotropy, the coupling adds to the polaron's mass, to first order, as α = 1.17 would in a round band. By direction and band, the masses run from about 0.15 to 1.7 or more, so one mass stands for them only roughly. Another valley at a point near k = (0, 0.19, 0.33), 0.06 eV further from the gap, is left out.", "Holes, at a point near k = (0.19, 0.08, 0.11): the conductivity mass is 0.44, and α uses ⟨√m⟩² = 1.0. Summed over the polar modes, α is 1.27, and with a mean phonon of 13 meV the length √(ħ/2mω) is 16.6 Å. The polaron is bound by 17.1 meV, and its mass is 0.69. With the band's anisotropy, the coupling adds to the polaron's mass, to first order, as α = 2.41 would in a round band. By direction and band, the masses run from about 0.15 to 8.1 or more, so one mass stands for them only roughly. Another valley at a point near k = (0, 0.92, 0.2), 0.05 eV further from the gap, is left out.", "Each band within 0.12 eV of an edge is calculated out to 0.4 Å⁻¹ from it, and interpolated smoothly between the calculated directions. The conductivity mass is from the carriers' mean squared speed in those bands, by Boltzmann's weights. Their kT is set to two fifths of the phonons' energy, so that a parabolic band's current would be carried at that energy.", "For the coupling and the range of masses, a band is taken as a parabola in each direction, which understates α and the polaron's mass where it flattens further out. Where it doesn't reach the phonons' energy, the parabola is fitted where it comes nearest to that, and is rough. In the coupling, a split-off band counts by its Boltzmann factor at 300 K, or is left out if it's over 0.04 eV away and flat in some direction. A polaron's mass is the conductivity mass times the factor that Feynman's whole solution gives for the ellipsoid that best fits its band.", "The lowest vibration at Γ, at 17 cm⁻¹, is too near zero to tell whether the crystal would distort.", "With so narrow a calculated gap, ε∞ and a light band's mass can be far off, and the polarons' values with them.", "The remaining notes are on the crystal's structure and ground state.", "The crystal lies 8 meV per atom above another structure of this formula, one from the Materials Project in space group I4/m."]}, "run_times": {"this_property": ["r²SCAN+rVV10 finite-difference Γ-point phonons with their ground state (14 atoms, 81 k-points): 5.5 min on 16 vCPUs (Intel Xeon).", "r²SCAN DFPT permittivity and Born charges with their ground state (14 atoms, 81 k-points, 144-point k-mesh for the density and further k-points of its own for the field's response): 1.8 min on 16 vCPUs (AMD EPYC).", "r²SCAN+rVV10 single point with band energies, 2 runs (14 atoms, 24 k-points): 27 s (bands at 56 k-points) and 86 s (bands at 393 k-points) on 16 vCPUs (Intel Xeon).", "r²SCAN+rVV10 single point with band energies, 7 runs (14 atoms, 24 k-points): from 12 s (bands at 1 k-point) to 22 s (bands at 15 k-points) on 4 vCPUs (Intel Xeon), summing to 2.1 min.", "r²SCAN+rVV10 single point with band energies, 4 runs (14 atoms, 24 k-points): from 49 s to 57 s (both of those: bands at 15 k-points) on 4 vCPUs (Intel Xeon), summing to 3.5 min.", "r²SCAN+rVV10 single point with band energies (14 atoms, 24 k-points, bands at 393 k-points): 78 s on 16 vCPUs (Intel Xeon).", "Together these used 3.2 vCPU-hours."]}}